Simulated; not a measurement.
{"material": "amorphous Pr₀.₈B₀.₂O₁.₅ on monolayer WS₂", "family": "amorphous insulators on monolayer channels", "design": {"channel": "WS2", "host": "Pr", "guest": "B", "share": 0.2, "nitrogen": 0}, "what": "one periodic stack of amorphous Pr₀.₈B₀.₂O₁.₅ and monolayer WS₂, with two interfaces", "formula": "Pr35W12B9H8O70S24", "method": "A stack is periodic, with one perfect trigonal prismatic sheet of 12 formula units between the two faces of a film of the insulator. The film was melted and quenched alone by the learned potential PET-MAD, with every mass set to 25 u, and four hydrogens on each face, which extra anions balance (two H₂O in an oxide). Restraints kept it within 21 Å, the anions apart, and each hydrogen on an anion near its face. That potential, with D3's dispersion, laid the sheet on the film and set the stack's height. Then r²SCAN+rVV10 relaxed its atoms for up to about eight steps at Γ, and r²SCAN at one other k-point lined up the sheet and the film's middle by the potentials at their atoms. The insulator's edges are medians over 6 cells of the glass alone, which PET-MAD quenched and r²SCAN relaxed. They are from PBE0 with 1/ε∞ of exact exchange, in one snapshot of PET-MAD's zero-point and 300 K vibrations. The sheet is cut from the 2H crystal, as r²SCAN+rVV10 relaxes that. Its edges are the free sheet's in HSE06, each moved as spin–orbit coupling moves r²SCAN's. The code is our DFT code, but for the crystal, the spin–orbit shifts and the glass's ε∞, which are VASP's.", "check_against_measurements": {"summary": "This method failed its check, against 20 barriers for holes by photoemission on MoS₂ and WS₂ of one or more layers. A change of insulator was 1.31 eV off (root mean square), where 0.5 was allowed and predicting no change gives 1.28. The values were 1.0 eV off, and the worst, one each of TiO₂ and ZnO, 2.5 eV. Three changes of channel on silica were 0.95 eV off, against 0.57. Six conduction edges by internal photoemission were from 0.4 eV too low to 1.4 eV too high. These figures are from before hydrogen was tethered to the anions in the melt. The channel's gap, which the barrier for electrons subtracts, is unchecked, as are the density, the permittivity and the bonds.", "properties": {}}, "known_limit": "Where our DFT code holds a lanthanide's 4f shell in the core, it uses pslibrary's PAW files with an added f projector. That projector was set by agreement with VASP, so a repeat in VASP isn't wholly independent.", "caveats": ["The barriers rest on the dipoles of the film's faces, which the potential and the assumed amount of hydrogen set, and the standard errors leave that out. The potential feels no long-range field, and nothing keeps a film unpolarised. So a stack's barriers are for the film's middle, between faces whose own can differ by 2 eV. An insulator that is grown on a sheet may meet it quite differently, and its screening of the sheet's gap isn't included.", "A stack has a gap if r²SCAN gives it over 0.3 eV at its one k-point. The others are averaged in, and the mean is unsound if they are the majority.", "The learned potential treated Pr as La. DFT has Pr with its 4f shell in the core, so the edges leave out any 4f levels.", "By our own rule, a cell is partly crystallised if its cations' strongest Bragg peak is over half a perfect crystal's. Glassy ones have 0.15 to 0.4 of it, and some lie between.", "The hybrid's gaps of these glasses can miss those of real films by about 2 eV either way. Silica's is 9.9 eV against a measured 8.9 (Afanas'ev and Stesmans, 2000).", "The quick quench leaves defects in some films, such as molecules of water, or silicon with under four anions."], "this_stack": {"electron_barrier_ev": 3.343, "hole_barrier_ev": 0.034, "r2scan_gap_at_one_k_point_ev": 1.189}, "mean_of_all_stacks": {"electron_barrier_ev": 3.317, "hole_barrier_ev": 0.06, "percent_with_a_gap": 100.0}, "partly_crystallised": false, "strongest_bragg_peak_of_the_cations": 0.288, "closest_pair_across_without_hydrogen": {"atoms": "S–O", "angstrom": 2.97}, "hydrogens_on_no_anion": 0, "oxygens_with_two_or_more_hydrogens": 1, "quench_ps": 14.7, "structure_from_learned_potential": {"lattice_angstrom": [[10.97, 0.0, 0.0], [-5.485, 9.5, 0.0], [0.0, 0.0, 25.576]], "sites_fractional": [["W", 0.1604, 0.6782, 0.0521], ["S", 0.8275, 0.3447, 0.9902], ["S", 0.8262, 0.3436, 0.1132], ["W", 0.3266, 0.0102, 0.0519], ["S", 0.9936, 0.6777, 0.9906], ["S", 0.9941, 0.6779, 0.1133], ["W", 0.1599, 0.1763, 0.0524], ["S", 0.8275, 0.844, 0.9907], ["S", 0.8278, 0.8457, 0.1134], ["W", 0.3254, 0.5104, 0.0527], ["S", 0.994, 0.1777, 0.9908], ["S", 0.9929, 0.1771, 0.113], ["W", 0.4931, 0.8445, 0.051], ["S", 0.1594, 0.5108, 0.9919], ["S", 0.1594, 0.5114, 0.1134], ["W", 0.4946, 0.3451, 0.0529], ["S", 0.1601, 0.0109, 0.9908], ["S", 0.161, 0.0108, 0.1132], ["W", 0.6623, 0.6785, 0.0524], ["S", 0.3265, 0.3448, 0.9928], ["S", 0.3268, 0.3442, 0.1136], ["W", 0.8272, 0.0102, 0.0513], ["S", 0.4939, 0.6762, 0.9913], ["S", 0.4933, 0.6777, 0.1119], ["W", 0.6613, 0.1788, 0.0512], ["S", 0.3263, 0.8439, 0.9904], ["S", 0.3284, 0.8446, 0.1128], ["W", 0.8278, 0.5108, 0.0522], ["S", 0.4936, 0.1786, 0.9911], ["S", 0.494, 0.1775, 0.1125], ["W", 0.9939, 0.8444, 0.0521], ["S", 0.6609, 0.5116, 0.992], ["S", 0.6612, 0.5117, 0.1136], ["W", 0.9926, 0.3443, 0.0522], ["S", 0.6608, 0.0113, 0.9899], ["S", 0.6605, 0.0112, 0.1113], ["Pr", 0.8529, 0.3019, 0.7022], ["O", 0.0396, 0.2285, 0.2679], ["O", 0.7315, 0.3852, 0.2477], ["B", 0.4936, 0.6667, 0.5317], ["Pr", 0.2259, 0.8108, 0.2997], ["O", 0.2079, 0.8393, 0.3867], ["O", 0.9921, 0.2739, 0.3812], ["O", 0.2913, 0.329, 0.6078], ["O", 0.4575, 0.1444, 0.6003], ["O", 0.5149, 0.6802, 0.3896], ["O", 0.208, 0.1721, 0.3659], ["Pr", 0.7021, 0.7471, 0.446], ["O", 0.588, 0.2431, 0.3784], ["Pr", 0.3113, 0.4106, 0.3776], ["Pr", 0.4921, 0.2227, 0.8065], ["O", 0.7797, 0.942, 0.8507], ["Pr", 0.2813, 0.9116, 0.6455], ["Pr", 0.9101, 0.6762, 0.6915], ["Pr", 0.5591, 0.724, 0.3007], ["O", 0.6349, 0.4235, 0.7437], ["O", 0.473, 0.761, 0.5039], ["Pr", 0.4848, 0.4841, 0.8884], ["O", 0.044, 0.1391, 0.5374], ["Pr", 0.418, 0.9507, 0.5273], ["Pr", 0.7145, 0.6232, 0.5768], ["O", 0.0888, 0.1894, 0.8563], ["Pr", 0.3139, 0.3206, 0.5186], ["B", 0.9216, 0.7511, 0.3047], ["O", 0.8165, 0.1058, 0.6478], ["O", 0.9644, 0.872, 0.4346], ["Pr", 0.8106, 0.0524, 0.2314], ["Pr", 0.4559, 0.3137, 0.6648], ["O", 0.5258, 0.7976, 0.7161], ["O", 0.4921, 0.6551, 0.5855], ["O", 0.4815, 0.9824, 0.4387], ["Pr", 0.6704, 0.3741, 0.4617], ["O", 0.5696, 0.3646, 0.5569], ["Pr", 0.5767, 0.6081, 0.7505], ["O", 0.0291, 0.8873, 0.2995], ["O", 0.9757, 0.5322, 0.7579], ["Pr", 0.0404, 0.9193, 0.5246], ["Pr", 0.0554, 0.1646, 0.6321], ["O", 0.1485, 0.6239, 0.2375], ["B", 0.9229, 0.3294, 0.4083], ["O", 0.8632, 0.606, 0.5087], ["Pr", 0.0215, 0.5932, 0.5727], ["Pr", 0.2849, 0.5481, 0.6426], ["O", 0.2834, 0.5421, 0.8812], ["O", 0.8488, 0.2771, 0.454], ["O", 0.0797, 0.3545, 0.6766], ["O", 0.945, 0.1946, 0.7715], ["O", 0.9551, 0.782, 0.6084], ["O", 0.457, 0.8807, 0.328], ["B", 0.7132, 0.2573, 0.2503], ["O", 0.278, 0.0823, 0.4965], ["O", 0.781, 0.7105, 0.303], ["Pr", 0.8828, 0.209, 0.8537], ["B", 0.2361, 0.0558, 0.7307], ["O", 0.7818, 0.8607, 0.5354], ["Pr", 0.6541, 0.0679, 0.3692], ["O", 0.8367, 0.7457, 0.7682], ["Pr", 0.6113, 0.9541, 0.7841], ["O", 0.6315, 0.1903, 0.5345], ["B", 0.1806, 0.516, 0.4972], ["O", 0.1367, 0.6065, 0.4781], ["B", 0.0457, 0.4981, 0.7954], ["Pr", 0.3441, 0.0974, 0.4097], ["Pr", 0.8283, 0.5622, 0.83], ["O", 0.1915, 0.835, 0.5567], ["O", 0.7784, 0.9914, 0.429], ["O", 0.2426, 0.4655, 0.4634], ["O", 0.5339, 0.5794, 0.5069], ["O", 0.1487, 0.8958, 0.7269], ["O", 0.6169, 0.8323, 0.2166], ["O", 0.0595, 0.7766, 0.8416], ["O", 0.9072, 0.4344, 0.3846], ["O", 0.7403, 0.5677, 0.4082], ["Pr", 0.0147, 0.4366, 0.3014], ["Pr", 0.6695, 0.4596, 0.3253], ["O", 0.7056, 0.1955, 0.7923], ["O", 0.4141, 0.4187, 0.8077], ["O", 0.5616, 0.7365, 0.8321], ["O", 0.7389, 0.7083, 0.8733], ["Pr", 0.1948, 0.3101, 0.7651], ["O", 0.386, 0.1028, 0.7165], ["B", 0.5579, 0.2343, 0.5657], ["O", 0.4297, 0.9647, 0.8169], ["O", 0.7632, 0.9634, 0.3112], ["O", 0.7799, 0.2159, 0.286], ["O", 0.6872, 0.6621, 0.6634], ["O", 0.1838, 0.5347, 0.788], ["Pr", 0.3499, 0.7368, 0.4155], ["O", 0.6348, 0.4001, 0.8678], ["O", 0.3767, 0.4571, 0.7031], ["O", 0.8452, 0.4703, 0.6405], ["Pr", 0.9738, 0.0296, 0.3631], ["O", 0.1669, 0.4837, 0.5501], ["O", 0.2227, 0.5893, 0.3409], ["O", 0.3408, 0.223, 0.8853], ["O", 0.4604, 0.8876, 0.6117], ["B", 0.6932, 0.7948, 0.8544], ["O", 0.9586, 0.6485, 0.3179], ["Pr", 0.8223, 0.0919, 0.509], ["O", 0.1905, 0.1272, 0.6928], ["O", 0.4352, 0.3385, 0.4386], ["O", 0.9821, 0.4514, 0.8434], ["Pr", 0.2285, 0.7896, 0.7917], ["O", 0.6324, 0.1442, 0.2158], ["O", 0.1587, 0.6728, 0.6526], ["O", 0.2258, 0.0991, 0.7831], ["Pr", 0.6425, 0.8674, 0.6381], ["Pr", 0.9889, 0.6689, 0.4202], ["Pr", 0.9989, 0.9381, 0.8191], ["O", 0.4743, 0.4807, 0.311], ["H", 0.1278, 0.2412, 0.2553], ["H", 0.5906, 0.1677, 0.1869], ["H", 0.5658, 0.7884, 0.1849], ["H", 0.1164, 0.6222, 0.2022], ["H", 0.3374, 0.1653, 0.9141], ["H", 0.2075, 0.5228, 0.9049], ["H", 0.2454, 0.5356, 0.8451], ["H", 0.1753, 0.2035, 0.8742]]}, "structure_after_r2scan": {"lattice_angstrom": [[10.97, 0.0, 0.0], [-5.485, 9.5, 0.0], [0.0, 0.0, 25.576]], "sites_fractional": [["W", 0.152, 0.6847, 0.0492], ["S", 0.8193, 0.3514, 0.9878], ["S", 0.8194, 0.3518, 0.1108], ["W", 0.3187, 0.0175, 0.0488], ["S", 0.9849, 0.6842, 0.9876], ["S", 0.9859, 0.6852, 0.1107], ["W", 0.1518, 0.1841, 0.049], ["S", 0.8187, 0.8517, 0.9877], ["S", 0.8197, 0.8518, 0.111], ["W", 0.3175, 0.5176, 0.0494], ["S", 0.9848, 0.1846, 0.9877], ["S", 0.9852, 0.1837, 0.1107], ["W", 0.485, 0.8512, 0.0485], ["S", 0.1507, 0.5174, 0.9882], ["S", 0.1517, 0.5181, 0.111], ["W", 0.4854, 0.3515, 0.0497], ["S", 0.1515, 0.0175, 0.9874], ["S", 0.1521, 0.0177, 0.1103], ["W", 0.6532, 0.6856, 0.0496], ["S", 0.3183, 0.3518, 0.9884], ["S", 0.3177, 0.3508, 0.1108], ["W", 0.8188, 0.0173, 0.049], ["S", 0.4857, 0.6838, 0.9876], ["S", 0.4843, 0.6842, 0.1097], ["W", 0.6528, 0.1849, 0.0492], ["S", 0.3181, 0.8509, 0.9872], ["S", 0.3192, 0.8513, 0.1104], ["W", 0.8194, 0.5179, 0.0496], ["S", 0.4869, 0.1855, 0.9881], ["S", 0.4847, 0.1842, 0.1104], ["W", 0.985, 0.8514, 0.049], ["S", 0.6533, 0.5183, 0.9891], ["S", 0.6526, 0.5184, 0.1112], ["W", 0.9853, 0.3513, 0.0496], ["S", 0.6527, 0.0185, 0.9873], ["S", 0.6518, 0.0169, 0.1099], ["Pr", 0.8381, 0.3015, 0.6925], ["O", 0.029, 0.2565, 0.2526], ["O", 0.7665, 0.4033, 0.2532], ["B", 0.499, 0.662, 0.5369], ["Pr", 0.2309, 0.7985, 0.3065], ["O", 0.2142, 0.8377, 0.3927], ["O", 0.9704, 0.2562, 0.3805], ["O", 0.2811, 0.3342, 0.6068], ["O", 0.4473, 0.1274, 0.5995], ["O", 0.5192, 0.6739, 0.3939], ["O", 0.2079, 0.1719, 0.372], ["Pr", 0.7034, 0.7387, 0.4519], ["O", 0.5895, 0.2391, 0.3828], ["Pr", 0.3251, 0.4121, 0.381], ["Pr", 0.5087, 0.2251, 0.7958], ["O", 0.7869, 0.9323, 0.8534], ["Pr", 0.2552, 0.9031, 0.6413], ["Pr", 0.9158, 0.6733, 0.6933], ["Pr", 0.5741, 0.7244, 0.3065], ["O", 0.6133, 0.3904, 0.7252], ["O", 0.4771, 0.7562, 0.5091], ["Pr", 0.4958, 0.4773, 0.8814], ["O", 0.0432, 0.1394, 0.5385], ["Pr", 0.4228, 0.9443, 0.5313], ["Pr", 0.7181, 0.6182, 0.5814], ["O", 0.1004, 0.1931, 0.8568], ["Pr", 0.31, 0.3157, 0.5188], ["B", 0.9295, 0.7484, 0.3115], ["O", 0.8088, 0.1141, 0.6331], ["O", 0.9652, 0.8651, 0.439], ["Pr", 0.8037, 0.0556, 0.2399], ["Pr", 0.4399, 0.2982, 0.6597], ["O", 0.5379, 0.7928, 0.7193], ["O", 0.5017, 0.6521, 0.5907], ["O", 0.4839, 0.9762, 0.4431], ["Pr", 0.671, 0.37, 0.4652], ["O", 0.562, 0.3569, 0.5629], ["Pr", 0.5847, 0.6008, 0.7462], ["O", 0.04, 0.8829, 0.3071], ["O", 0.9757, 0.5421, 0.7625], ["Pr", 0.0401, 0.9197, 0.5263], ["Pr", 0.0526, 0.1714, 0.6322], ["O", 0.1341, 0.6187, 0.24], ["B", 0.9122, 0.3175, 0.4111], ["O", 0.8616, 0.6021, 0.5118], ["Pr", 0.024, 0.5963, 0.5715], ["Pr", 0.2841, 0.5542, 0.6419], ["O", 0.2933, 0.5356, 0.878], ["O", 0.8386, 0.2626, 0.4568], ["O", 0.071, 0.3553, 0.6804], ["O", 0.9511, 0.1342, 0.7673], ["O", 0.9787, 0.7895, 0.6106], ["O", 0.4654, 0.8729, 0.3319], ["B", 0.7251, 0.2675, 0.2545], ["O", 0.28, 0.0868, 0.4995], ["O", 0.7896, 0.7112, 0.309], ["Pr", 0.8917, 0.1966, 0.8413], ["B", 0.2352, 0.0583, 0.7279], ["O", 0.7818, 0.8526, 0.5423], ["Pr", 0.6586, 0.0625, 0.3767], ["O", 0.8327, 0.7181, 0.7761], ["Pr", 0.6126, 0.9364, 0.7876], ["O", 0.6284, 0.1869, 0.5362], ["B", 0.1807, 0.5131, 0.4987], ["O", 0.136, 0.601, 0.4779], ["B", 0.0542, 0.5068, 0.7955], ["Pr", 0.3469, 0.0946, 0.4139], ["Pr", 0.8655, 0.5881, 0.8412], ["O", 0.1917, 0.8301, 0.5515], ["O", 0.7806, 0.9812, 0.4345], ["O", 0.2439, 0.4616, 0.4658], ["O", 0.5359, 0.5725, 0.512], ["O", 0.1238, 0.9005, 0.7268], ["O", 0.6208, 0.8311, 0.2185], ["O", 0.0872, 0.805, 0.8411], ["O", 0.9027, 0.4291, 0.3903], ["O", 0.7436, 0.5669, 0.4119], ["Pr", 0.0061, 0.4353, 0.3064], ["Pr", 0.6772, 0.4577, 0.3319], ["O", 0.7216, 0.186, 0.7774], ["O", 0.424, 0.4103, 0.8017], ["O", 0.5792, 0.7179, 0.8318], ["O", 0.7469, 0.7036, 0.8856], ["Pr", 0.2035, 0.3162, 0.7606], ["O", 0.3719, 0.0754, 0.7125], ["B", 0.5503, 0.2252, 0.5673], ["O", 0.4385, 0.9671, 0.815], ["O", 0.7738, 0.9644, 0.317], ["O", 0.7626, 0.2067, 0.2933], ["O", 0.7139, 0.6915, 0.6661], ["O", 0.1937, 0.5523, 0.7858], ["Pr", 0.3547, 0.733, 0.4202], ["O", 0.6493, 0.4008, 0.8577], ["O", 0.3775, 0.4624, 0.7002], ["O", 0.8394, 0.4753, 0.6361], ["Pr", 0.9745, 0.02, 0.3717], ["O", 0.1676, 0.488, 0.5522], ["O", 0.2219, 0.5848, 0.3446], ["O", 0.3505, 0.228, 0.8896], ["O", 0.4342, 0.8574, 0.6163], ["B", 0.7063, 0.7849, 0.8583], ["O", 0.961, 0.6416, 0.3247], ["Pr", 0.8175, 0.0858, 0.5154], ["O", 0.197, 0.1355, 0.6899], ["O", 0.4447, 0.3409, 0.4409], ["O", 0.9914, 0.4416, 0.8423], ["Pr", 0.2343, 0.805, 0.7814], ["O", 0.6522, 0.1677, 0.2141], ["O", 0.1458, 0.6701, 0.6597], ["O", 0.2408, 0.1132, 0.7796], ["Pr", 0.6399, 0.8673, 0.6388], ["Pr", 0.9926, 0.6651, 0.4239], ["Pr", 0.007, 0.9523, 0.8072], ["O", 0.4849, 0.4797, 0.3129], ["H", 0.1224, 0.2841, 0.2404], ["H", 0.6289, 0.2075, 0.1849], ["H", 0.5566, 0.7826, 0.1903], ["H", 0.0699, 0.62, 0.2145], ["H", 0.3333, 0.1382, 0.9022], ["H", 0.1986, 0.4819, 0.8914], ["H", 0.2734, 0.5559, 0.8417], ["H", 0.1892, 0.2082, 0.8731]]}, "definitions": "The barrier for holes is the channel's valence edge less the insulator's, and that for electrons is the insulator's conduction edge less the channel's. By our own rule, the glass's valence edge passes over one filled level for every 20 anions, which in oxides usually puts it 0.2 to 0.7 eV under the highest, and with nitrogen can put it further. Its conduction edge passes over up to as many empty levels that are spread over fewer than ten atoms.", "run_times": ["r²SCAN and HSE06 on the channel in our DFT code, 2 runs (3 to 12 atoms): 22 to 28 s each on 16 vCPUs (AMD EPYC, Intel Xeon).", "melt, quench and vibrations of the glass with PET-MAD, 6 runs (100 atoms): 1,497 to 2,666 s each on 4 vCPUs (AMD EPYC).", "r²SCAN relaxation of the glass in our DFT code, 6 runs (100 atoms): 175 to 558 s each on 16 vCPUs (AMD EPYC).", "levels of the glass in our DFT code, once with HSE06 and twice with dielectric-dependent PBE0, 6 runs (100 atoms): 219 to 493 s each on 16 vCPUs (AMD EPYC, Intel Xeon).", "melt and quench of the film with PET-MAD, 16 runs (122 atoms): 858 to 2,752 s each on 4 vCPUs (AMD EPYC, Intel Xeon).", "relaxation of the sheet on the film with PET-MAD and D3, 16 runs (158 atoms): 400 to 830 s each on 4 vCPUs (AMD EPYC).", "r²SCAN+rVV10 relaxation of the stack in our DFT code, 16 runs (158 atoms): 98 to 205 s each on 16 vCPUs (AMD EPYC, Intel Xeon)."]}